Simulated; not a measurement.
{"reaction": "GaHBr2 → GaHBr + Br", "what": "Loss of Br from dibromohydridogallium as a radical, in the gas", "about": "Each species is calculated as one uncharged molecule in vacuum, in its lowest form found, whatever its form in a real solid, liquid or vapour. Molecules are chosen to fill series, and some have never been made.", "series": ["Loss of Br from MHBr2 as a radical, in the gas", "Loss of X from GaHX2 as a radical, in the gas", "Loss of Br from GaBrₙH₃₋ₙ as a radical, in the gas"], "method": {"program": "The DFT code, in Gaussian basis sets, with all electrons and scalar relativity (X2C).", "structures": "Shapes, conformers and spins were searched with the learned potential OrbMol-v2. The lowest few of each spin were then relaxed in PBE0-D3(BJ), which also gave the harmonic vibrations. That used x2c-TZVPPall on C and H, and the energies' basis on other atoms.", "energies": "Single points on those structures, each with a search for lower electronic states, in x2c-TZVPPall (quadruple zeta from K on) with added diffuse functions, and with no counterpoise correction. Open shells are unrestricted, and so is a singlet where that lowers it. Each species has the spin that is lowest in ωB97M-V, which is the main method. ωB97M(2) is a double hybrid.", "CCSD(T)": "On restricted Hartree–Fock orbitals, in x2c-TZVPPall, plus MP2's change on going to x2c-QZVPPall with added diffuse functions. Hf to Hg instead have cc-pwCVTZ-PP and cc-pwCVQZ-PP, with core potentials. The valence is correlated, with any shells just under it, and the rest is frozen. It isn't extrapolated to a complete basis.", "thermal_terms": "An ideal gas at 1 bar, of rigid rotors with PBE0-D3(BJ)'s unscaled harmonic vibrations. The entropy of modes under about 100 cm⁻¹ is damped by Grimme's formula. Only one conformer counts, so entropies and free energies of floppy molecules are rough. All the methods share these terms, and the spin–orbit shift.", "charges_and_bond_orders": "Intrinsic charges and spin populations come from the DFT code's own form of intrinsic atomic orbitals, and bond orders are Wiberg–Mayer indices in similar orbitals.", "spin_orbit_coupling": "Only degenerate radicals' first-order lowering is counted, from their PBE0 orbitals, or for a free atom from the DFT code's built-in PBE atom."}, "check_against_measurements": "This reaction counts as unchecked, as the check had too few cases like it. On 36 measured main-group bond enthalpies (nearly all to H, halogens or alkyls, and none of them to Ga or In), ωB97M-V is off by a mean of 10 kJ/mol (3.1%), and passes the marks that were set beforehand.", "check_of_the_search": "Of 139 random reactions that were searched again, with 2.5 times the effort and other random starts, 0 of 263 species and 2 of 32 saddles came out over 4 kJ/mol lower. The largest fall in a barrier was 41 kJ/mol (13%). The reaction enthalpies moved by a mean of 0.1 kJ/mol (0.04%). That leaves out 1 whose repeat hadn't ended.", "products_less_reactants": {"enthalpy_at_298_K_kJ_per_mol": {"ωB97M-V": 352.5, "PBE0-D3(BJ)": 357.9, "r²SCAN-D4": 358.9, "ωB97M(2)": 365.6, "CCSD(T)": 366.6}, "agreement": "The 5 values agree on its sign. They span 14 kJ/mol, or 4% of ωB97M-V's.", "its_parts_kJ_per_mol": {"ωB97M-V electronic energy": 372.9, "spin–orbit shift": -15.4, "PBE0-D3(BJ) zero-point energy": -7.6, "heating to 298 K": 2.7}, "PBE0-D3(BJ)_entropy_at_298_K_J_per_mol_K": 135, "ωB97M-V_Gibbs_energy_at_1_bar_kJ_per_mol": {"298 K": 312, "500 K": 284, "700 K": 256}, "D3(BJ)_dispersion's_part_of_PBE0's_value_kJ_per_mol": 4.7}, "the_broken_bond_in_PBE0-D3(BJ)": {"ligand": "Br", "distances_Å": {"Ga–Br": 2.264}, "bond_order": 1.07, "relaxed_force_constant_N_per_m": 211, "ligand's_intrinsic_charge_e": -0.24, "ligand's_Bader_charge_e": -0.51, "electronic_energy_to_part_the_unrelaxed_fragments_kJ_per_mol": 381, "their_relaxation_afterwards_kJ_per_mol": {"the rest": -4, "the ligand": 0}}, "ceilings_on_the_rate": {"method": "A rough ceiling, as no path was searched: the equilibrium constant, times the rate at which the two products would rejoin if every collision of hard spheres 5 Å across did so, and at most kT/h. A barrier to rejoining, a change of spin or the need to line up makes the real rate lower, perhaps by powers of ten. It's the forward rate alone, in the high-pressure limit, so a small molecule at a reactor's pressure can be far slower, and a surface far faster. The rates aren't checked against measurements, and an error of 10 kJ/mol changes one 8-fold at 300 °C. The methods share their entropies, whose error can be tenfold too, and isn't in the spread.", "200 °C": {"log10_of_the_rate_per_s": {"ωB97M-V": -22.1, "PBE0-D3(BJ)": -22.7, "r²SCAN-D4": -22.8, "ωB97M(2)": -23.5, "CCSD(T)": -23.6}, "spread_across_methods_in_powers_of_ten": 1.6, "in_ωB97M-V": {"set_by": "the products' parting", "ΔH_kJ_per_mol": 352, "log10_of_the_prefactor_of_exp(−ΔH/RT)_per_s": 16.8}}, "300 °C": {"log10_of_the_rate_per_s": {"ωB97M-V": -15.3, "PBE0-D3(BJ)": -15.8, "r²SCAN-D4": -15.9, "ωB97M(2)": -16.5, "CCSD(T)": -16.6}, "spread_across_methods_in_powers_of_ten": 1.3, "in_ωB97M-V": {"set_by": "the products' parting", "ΔH_kJ_per_mol": 352, "log10_of_the_prefactor_of_exp(−ΔH/RT)_per_s": 16.8}}, "400 °C": {"log10_of_the_rate_per_s": {"ωB97M-V": -10.5, "PBE0-D3(BJ)": -11.0, "r²SCAN-D4": -11.0, "ωB97M(2)": -11.6, "CCSD(T)": -11.6}, "spread_across_methods_in_powers_of_ten": 1.1, "in_ωB97M-V": {"set_by": "the products' parting", "ΔH_kJ_per_mol": 352, "log10_of_the_prefactor_of_exp(−ΔH/RT)_per_s": 16.8}}}, "species": [{"species": "GaHBr2", "name": "dibromohydridogallium", "formula": "HBr2Ga", "spin": "singlet", "starts_relaxed": {"by the learned potential": 16, "by DFT, until clearly higher": 3}, "in_PBE0-D3(BJ)": {"bonds_to_the_centre": [{"ligand": "H", "count": 1, "distances_Å": {"Ga–H": 1.534}, "bond_order": 0.89, "relaxed_force_constant_N_per_m": 247, "ligand's_intrinsic_charge_e": -0.13}, {"ligand": "Br", "count": 2, "distances_Å": {"Ga–Br": 2.264}, "bond_order": 1.07, "relaxed_force_constant_N_per_m": 211, "ligand's_intrinsic_charge_e": -0.24}], "angles_degrees": {"Br–Ga–Br": [116], "Br–Ga–H": [122]}, "centre's_charge_e": {"intrinsic": 0.61, "Bader": 1.32}, "dipole_moment_D": 1.45, "highest_filled_level_eV": -8.46, "orbital_gap_eV": 6.63, "zero_point_energy_kJ_per_mol": 22.7, "entropy_at_298_K_J_per_mol_K": 322, "strongest_harmonic_infrared_bands_[cm⁻¹,km/mol]": [[284, 12], [332, 76], [430, 23], [599, 110], [2058, 86]], "atoms_Å": "Ga 0.000 0.000 0.000; H 0.406 -0.933 -1.147; Br -0.054 2.250 -0.246; Br -0.581 -0.781 2.043"}}, {"species": "GaHBr", "name": "bromohydridogallium", "formula": "HBrGa", "spin": "doublet", "⟨S²⟩_in_ωB97M-V": 0.755, "starts_relaxed": {"by the learned potential": 8, "by DFT, until clearly higher": 3}, "in_PBE0-D3(BJ)": {"bonds_to_the_centre": [{"ligand": "H", "count": 1, "distances_Å": {"Ga–H": 1.593}, "bond_order": 0.9, "relaxed_force_constant_N_per_m": 176, "ligand's_intrinsic_charge_e": -0.12}, {"ligand": "Br", "count": 1, "distances_Å": {"Ga–Br": 2.309}, "bond_order": 1.13, "relaxed_force_constant_N_per_m": 176, "ligand's_intrinsic_charge_e": -0.26}], "angles_degrees": {"Br–Ga–H": [116]}, "centre's_charge_e": {"intrinsic": 0.38, "Bader": 0.85}, "centre's_intrinsic_spin_population": 0.71, "dipole_moment_D": 1.91, "highest_filled_level_eV": -6.29, "orbital_gap_eV": 3.07, "zero_point_energy_kJ_per_mol": 15.1, "entropy_at_298_K_J_per_mol_K": 282, "strongest_harmonic_infrared_bands_[cm⁻¹,km/mol]": [[282, 36], [503, 32], [1736, 140]], "atoms_Å": "Ga 0.000 0.000 0.000; H -0.358 0.863 1.290; Br 2.248 -0.288 -0.443"}}, {"species": "Br", "name": "bromine atom", "formula": "Br", "smiles": "[Br]", "spin": "doublet", "⟨S²⟩_in_ωB97M-V": 0.752}], "run_times": ["search over shapes, conformers and spins, with the learned potential OrbMol-v2, 2 runs (3 to 4 atoms): 12 to 17 s each on 4 vCPUs (AMD EPYC).", "PBE0-D3(BJ) relaxations and vibrations, in the DFT code, 3 runs (1 to 4 atoms): 7 to 206 s each on 4 vCPUs (AMD EPYC, Intel Xeon).", "single points in four functionals, with PBE0's charges and bond orders, in the DFT code, 3 runs (1 to 4 atoms): 12 to 58 s each on 4 vCPUs (AMD EPYC, Intel Xeon).", "CCSD(T) in a triple-zeta basis, and MP2 in a quadruple-zeta one, in the DFT code (4 atoms): 18 s on 8 vCPUs (AMD EPYC).", "CCSD(T) in a triple-zeta basis, and MP2 in a quadruple-zeta one, in the DFT code, 2 runs (1 to 3 atoms): 4 to 26 s each on 4 vCPUs (AMD EPYC).", "PBE0-D3(BJ) single points of the two unrelaxed fragments, in the DFT code (3 atoms): 13 s on 4 vCPUs (AMD EPYC)."]}